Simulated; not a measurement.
{"material": "amorphous SiO₂/largely crystalline HfO₂ with an oxide layer of 75% Zr and 25% Ti", "family": "dipole layers between amorphous silica and largely crystalline hafnia", "design": {"dopant": "Zr", "codopant": "Ti", "share": 25}, "added_cations_1e14_per_cm2": {"Ti": 1.81, "Zr": 5.44}, "method": "Learned potentials made this structure. NEP89 quenched the two films, and PET-MAD relaxed them, and then, with every mass set to 25 u, melted the middle of the stack at 5000 K, held it at 3200 K for 4.5 ps, cooled it to 1400 K in 9 ps and then to 100 K, and relaxed it. r²SCAN at 500 eV (PAW, Γ point, dipole correction) then relaxed it for up to 12 steps, towards 0.12 eV/Å. Atoms tagged 0 stayed where the potentials put them, and those tagged 2 moved as one body. The undoped stacks' and crystalline oxides' values were calculated beforehand in the DFT code, with the same PAW files. A threshold shift is the vacuum step of a blank, which is the same stack with a layer of HfO₂, less this stack's.", "check_against_measurements": "This method missed its check: for six elements, differences between mean shifts were 0.32 V off, where 0.25 was allowed and predicting no change gives 0.44. That supports a large change's direction, and not its size. The other quantities are unchecked. Measured with Ti alone, in other stacks: about +0.25 V for 1 nm of its oxide (Maeng et al., Applied Physics Letters 96, 082905, 2010). No measured shift was compared for Zr.", "limits": "There is no silicon channel, gate metal or fixed charge, and the layer was put at the interface by hand. The potentials have no explicit long-range electrostatics. PET-MAD's energies favour large dipoles more than r²SCAN's do, so it probably exaggerates differences between layers. The slab's free faces can set its gap. The melt's height is fixed by an assumed volume for each oxide, which the added thickness mostly repeats.", "note": "This is one small glass. Its step scatters from glass to glass by 0.6 to 1.2 V, depending on the layer, so only the mean of many is a prediction. A state's shares are as the DFT code divides it among the atoms, and another division would give other shares.", "zero_of_the_shifts": "The blank only adds HfO₂ to HfO₂, which should shift nothing, yet its vacuum step lies 0.26 ± 0.05 V from that of the stack with no layer, for an unknown cause. So the zero of these shifts is unsure by about that much, and those from the blank were mostly more negative than the measured ones. This layer's mean shift is negative from the blank and positive from the stack with no layer, so the calculation doesn't show which way it moves a threshold.", "threshold_shift_of_all_cells_V": {"mean": -0.047, "standard_error": 0.061, "cells": 127, "mean_from_the_stack_with_no_layer": 0.218}, "r2SCAN": {"vacuum_step_hafnia_less_silica_eV": -0.167, "slab_gap_eV": 2.277, "highest_filled_state_shares": {"Si": 0.0, "O": 0.96, "Hf": 0.04, "Ti": 0.0, "Zr": 0.0}, "lowest_empty_state_shares": {"Si": 0.01, "O": 0.23, "Hf": 0.04, "Ti": 0.71, "Zr": 0.01}, "threshold_shift_V": -1.341, "largest_force_left_eV_per_angstrom": 0.087, "dopants": {"Ti": {"effective_coordination_number": 3.45, "oxygen_bond_angstrom": 1.791, "share_of_its_oxygens_on_Si": 0.43, "share_of_its_oxygens_on_Hf": 0.57}, "Zr": {"effective_coordination_number": 5.03, "oxygen_bond_angstrom": 2.074, "share_of_its_oxygens_on_Si": 0.35, "share_of_its_oxygens_on_Hf": 0.65}}, "Si_O_Si_bridges": 41, "oxygens_on_one_Si": 14, "O_O_bonds": 0}, "structure_from_the_learned_potentials": {"cell_angstrom": [10.5, 10.5, 29.0], "elements": "Si O O O O O O Si O Si O O Si O Si Si O O O O O O O Si O Si Si Si O Si O O Si O Si O O O Si Si O O O O O O Si Si O O O O O O Si Si O O O O O Si Si O O O O Si O Si O Si O Hf Hf O Hf Hf Hf O O Hf Hf O O Hf Hf O Hf O O O O O O O Hf O Hf Hf O O O Hf O O O O O O Hf O O Hf O O O Hf O O O Hf O O O Hf O Hf O O O O O O O Hf Hf O Hf Hf O O O O O Ti O O O Zr O Zr O O O O Zr O Ti O Zr O O O Zr O Zr O", "tags": "000101010101000101100110101010011100000101101001111000110010110010111110122221212221221211212122211112212211221111111222222112211121212112212111111111111111111111111111", "positions_angstrom": [[4.192, 7.309, 6.138], [10.113, 2.678, 6.814], [5.676, 0.878, 5.016], [5.259, 3.858, 11.017], [7.445, 2.252, 6.521], [3.343, 5.383, 11.924], [2.158, 2.069, 6.292], [6.391, 8.33, 14.82], [2.629, 6.923, 5.91], [0.041, 0.251, 11.477], [1.363, 6.406, 8.238], [3.401, 4.845, 9.299], [7.486, 5.762, 8.472], [6.693, 7.176, 8.359], [5.198, 10.013, 5.835], [8.148, 0.313, 9.653], [8.448, 8.192, 6.271], [7.713, 5.045, 9.892], [8.868, 5.961, 12.027], [10.499, 6.681, 5.87], [5.989, 3.708, 5.148], [3.149, 0.495, 11.137], [1.183, 5.461, 10.53], [3.377, 1.341, 7.088], [1.365, 6.768, 12.942], [1.363, 6.176, 6.61], [1.769, 7.052, 14.509], [5.959, 2.256, 5.898], [7.689, 7.912, 15.77], [1.162, 3.162, 6.974], [6.44, 9.789, 6.856], [9.812, 3.695, 10.832], [1.806, 4.99, 9.1], [9.017, 0.033, 11.02], [8.837, 1.728, 7.118], [5.156, 6.067, 5.778], [8.263, 9.516, 8.674], [6.666, 4.734, 7.518], [5.213, 7.354, 8.976], [0.54, 3.066, 11.686], [4.788, 8.552, 5.232], [7.245, 8.475, 11.24], [5.141, 6.322, 10.2], [4.737, 2.256, 6.998], [6.635, 0.34, 10.283], [1.644, 3.34, 8.529], [6.424, 5.077, 5.924], [5.975, 9.447, 10.899], [2.554, 8.488, 14.476], [4.977, 9.494, 12.181], [1.872, 2.658, 10.86], [8.926, 6.031, 7.788], [8.643, 1.626, 8.726], [3.774, 10.405, 6.504], [6.023, 3.524, 12.404], [8.537, 4.621, 11.213], [4.245, 7.67, 7.735], [7.83, 5.786, 5.423], [5.105, 8.794, 9.712], [1.404, 4.589, 6.287], [10.373, 1.714, 12.38], [1.73, 5.473, 12.065], [8.938, 6.659, 6.278], [8.978, 0.225, 6.506], [0.966, 9.782, 12.337], [2.813, 1.052, 8.585], [1.073, 4.156, 12.764], [2.227, 1.236, 10.064], [0.751, 0.555, 10.048], [4.274, 5.054, 10.636], [7.654, 3.614, 12.189], [8.029, 9.513, 7.064], [0.452, 7.378, 15.437], [9.613, 1.41, 23.558], [4.365, 9.244, 22.457], [0.866, 7.805, 23.981], [6.114, 1.409, 23.558], [9.63, 2.614, 19.601], [9.613, 6.66, 23.557], [7.043, 0.516, 19.074], [2.615, 8.127, 22.164], [7.863, 9.247, 22.46], [2.614, 6.657, 23.554], [4.694, 3.486, 20.341], [0.861, 5.364, 23.923], [0.864, 3.993, 22.455], [7.317, 6.56, 17.347], [7.859, 5.366, 23.93], [2.747, 7.873, 19.712], [1.254, 9.185, 20.046], [7.865, 2.559, 23.984], [7.738, 2.926, 20.34], [6.114, 2.879, 22.169], [5.591, 2.507, 18.226], [7.865, 7.808, 23.984], [4.363, 7.805, 23.983], [7.863, 3.996, 22.458], [3.336, 3.985, 17.817], [8.546, 9.477, 18.743], [6.079, 1.885, 20.248], [1.432, 6.41, 18.988], [2.614, 2.877, 22.163], [4.362, 2.556, 23.982], [3.526, 9.414, 16.099], [7.859, 0.117, 23.933], [9.602, 0.158, 21.973], [9.886, 0.565, 19.165], [7.708, 8.78, 20.425], [0.866, 2.555, 23.982], [2.61, 0.153, 21.972], [1.507, 4.33, 18.761], [5.691, 5.289, 16.75], [8.136, 10.185, 16.854], [5.062, 4.667, 18.784], [10.473, 9.106, 17.296], [0.768, 2.537, 17.842], [6.574, 9.88, 14.396], [0.865, 9.243, 22.456], [9.613, 8.131, 22.169], [6.109, 0.156, 21.972], [0.861, 0.114, 23.925], [4.364, 3.994, 22.455], [2.611, 5.402, 21.971], [8.927, 5.595, 16.557], [9.863, 4.472, 18.747], [6.114, 6.657, 23.557], [6.108, 5.406, 21.971], [6.06, 7.562, 20.028], [2.798, 8.719, 17.86], [8.501, 2.557, 17.653], [4.364, 0.114, 23.928], [4.456, 8.809, 20.341], [6.115, 8.13, 22.169], [2.278, 0.486, 16.596], [9.602, 5.406, 21.972], [9.847, 3.786, 16.711], [7.012, 1.324, 17.181], [9.614, 2.881, 22.169], [2.614, 1.408, 23.555], [9.378, 9.165, 15.477], [4.364, 5.363, 23.927], [4.244, 6.361, 19.47], [6.764, 5.746, 19.151], [0.879, 3.35, 20.381], [5.028, 8.121, 15.641], [8.853, 1.892, 14.046], [0.961, 5.004, 16.83], [5.545, 4.517, 13.592], [7.258, 1.897, 15.137], [0.088, 6.797, 17.438], [4.3, 2.799, 15.412], [5.429, 1.047, 14.401], [6.507, 8.227, 18.233], [5.755, 1.984, 12.731], [6.555, 7.275, 13.595], [9.114, 8.497, 13.572], [3.574, 1.922, 17.34], [2.956, 1.101, 19.006], [8.041, 7.537, 12.554], [9.671, 3.217, 14.763], [4.467, 4.752, 15.224], [2.822, 5.895, 14.962], [8.931, 7.437, 18.36], [5.012, 0.464, 16.546], [1.302, 0.049, 18.469], [9.641, 0.487, 14.729], [3.027, 9.746, 12.653], [3.587, 0.227, 14.259]]}, "structure_after_r2SCAN": {"cell_angstrom": [10.5, 10.5, 29.0], "elements": "Si O O O O O O Si O Si O O Si O Si Si O O O O O O O Si O Si Si Si O Si O O Si O Si O O O Si Si O O O O O O Si Si O O O O O O Si Si O O O O O Si Si O O O O Si O Si O Si O Hf Hf O Hf Hf Hf O O Hf Hf O O Hf Hf O Hf O O O O O O O Hf O Hf Hf O O O Hf O O O O O O Hf O O Hf O O O Hf O O O Hf O O O Hf O Hf O O O O O O O Hf Hf O Hf Hf O O O O O Ti O O O Zr O Zr O O O O Zr O Ti O Zr O O O Zr O Zr O", "tags": "000101010101000101100110101010011100000101101001111000110010110010111110122221212221221211212122211112212211221111111222222112211121212112212111111111111111111111111111", "positions_angstrom": [[4.192, 7.309, 6.138], [10.113, 2.678, 6.814], [5.676, 0.878, 5.016], [5.276, 3.833, 11.035], [7.445, 2.252, 6.521], [3.354, 5.325, 11.908], [2.158, 2.069, 6.292], [6.596, 8.204, 14.832], [2.629, 6.923, 5.91], [0.115, 0.175, 11.481], [1.363, 6.406, 8.238], [3.413, 4.828, 9.287], [7.486, 5.762, 8.472], [6.693, 7.176, 8.359], [5.198, 10.013, 5.835], [8.185, 0.304, 9.666], [8.448, 8.192, 6.271], [7.735, 5.047, 9.883], [9.019, 5.946, 11.961], [10.499, 6.681, 5.87], [5.989, 3.708, 5.148], [3.24, 0.485, 11.166], [1.194, 5.44, 10.531], [3.377, 1.341, 7.088], [1.448, 6.704, 12.981], [1.363, 6.176, 6.61], [1.944, 6.954, 14.524], [5.959, 2.256, 5.898], [7.906, 7.75, 15.762], [1.162, 3.162, 6.974], [6.44, 9.789, 6.856], [9.821, 3.622, 10.816], [1.815, 4.983, 9.098], [9.09, -0.012, 11.003], [8.837, 1.728, 7.118], [5.156, 6.067, 5.778], [8.263, 9.516, 8.674], [6.666, 4.734, 7.518], [5.213, 7.354, 8.976], [0.553, 3.01, 11.672], [4.788, 8.552, 5.232], [7.317, 8.421, 11.2], [5.126, 6.321, 10.2], [4.737, 2.256, 6.998], [6.688, 0.318, 10.329], [1.644, 3.34, 8.529], [6.424, 5.077, 5.924], [6.045, 9.396, 10.896], [2.737, 8.385, 14.499], [5.052, 9.396, 12.181], [1.892, 2.613, 10.853], [8.926, 6.031, 7.788], [8.643, 1.626, 8.726], [3.774, 10.405, 6.504], [6.057, 3.504, 12.426], [8.578, 4.609, 11.19], [4.245, 7.67, 7.735], [7.83, 5.786, 5.423], [5.147, 8.802, 9.694], [1.404, 4.589, 6.287], [10.433, 1.64, 12.387], [1.748, 5.42, 12.066], [8.938, 6.659, 6.278], [8.978, 0.225, 6.506], [1.058, 9.729, 12.35], [2.813, 1.052, 8.585], [1.076, 4.104, 12.749], [2.291, 1.189, 10.091], [0.83, 0.479, 10.06], [4.293, 5.024, 10.628], [7.658, 3.684, 12.174], [8.029, 9.513, 7.064], [0.639, 7.256, 15.477], [9.974, 1.103, 23.621], [4.726, 8.936, 22.52], [1.228, 7.497, 24.044], [6.475, 1.101, 23.621], [9.973, 2.414, 19.669], [9.974, 6.352, 23.62], [7.36, 0.307, 19.102], [2.976, 7.82, 22.227], [8.224, 8.939, 22.523], [2.976, 6.349, 23.617], [5.055, 3.25, 20.399], [1.222, 5.057, 23.986], [1.225, 3.686, 22.518], [7.584, 6.376, 17.344], [8.22, 5.059, 23.993], [3.105, 7.663, 19.747], [1.596, 8.953, 20.104], [8.226, 2.251, 24.047], [8.082, 2.701, 20.389], [6.476, 2.572, 22.232], [5.91, 2.312, 18.261], [8.226, 7.5, 24.048], [4.724, 7.498, 24.046], [8.224, 3.689, 22.521], [3.64, 3.817, 17.879], [8.851, 9.29, 18.795], [6.423, 1.662, 20.302], [1.72, 6.25, 19.066], [2.975, 2.569, 22.226], [4.723, 2.248, 24.046], [3.777, 9.266, 16.126], [8.22, -0.19, 23.996], [9.963, -0.15, 22.036], [10.211, 0.378, 19.219], [8.062, 8.528, 20.466], [1.228, 2.248, 24.045], [2.971, -0.155, 22.035], [1.817, 4.186, 18.851], [5.942, 5.123, 16.777], [8.418, 9.982, 16.887], [5.39, 4.448, 18.839], [10.754, 8.922, 17.382], [1.126, 2.393, 17.878], [6.714, 9.762, 14.415], [1.226, 8.936, 22.519], [9.974, 7.824, 22.232], [6.47, -0.151, 22.036], [1.222, -0.193, 23.988], [4.725, 3.687, 22.518], [2.972, 5.095, 22.034], [9.218, 5.398, 16.63], [10.187, 4.269, 18.825], [6.475, 6.349, 23.62], [6.469, 5.098, 22.034], [6.413, 7.326, 20.08], [3.11, 8.512, 17.883], [8.834, 2.336, 17.683], [4.726, -0.194, 23.991], [4.812, 8.564, 20.392], [6.476, 7.822, 22.232], [2.529, 0.303, 16.668], [9.963, 5.099, 22.035], [10.179, 3.607, 16.79], [7.32, 1.14, 17.219], [9.975, 2.573, 22.232], [2.975, 1.1, 23.618], [9.628, 8.959, 15.522], [4.725, 5.056, 23.99], [4.547, 6.112, 19.546], [7.082, 5.535, 19.154], [1.233, 3.122, 20.428], [5.253, 7.942, 15.675], [9.129, 1.693, 14.173], [1.266, 4.862, 16.911], [5.564, 4.468, 13.635], [7.504, 1.731, 15.169], [0.378, 6.636, 17.515], [4.521, 2.65, 15.467], [5.603, 0.977, 14.45], [6.798, 8.024, 18.283], [5.837, 1.958, 12.78], [6.751, 7.184, 13.574], [9.26, 8.446, 13.57], [3.823, 1.739, 17.425], [3.27, 0.871, 19.066], [8.191, 7.514, 12.512], [9.968, 3.023, 14.846], [4.604, 4.624, 15.343], [2.975, 5.793, 14.981], [9.196, 7.254, 18.372], [5.247, 0.31, 16.575], [1.602, -0.194, 18.543], [9.951, 0.301, 14.82], [3.136, 9.71, 12.685], [3.774, 0.133, 14.293]]}, "run_times": ["melt and quench of 2 cells with the learned potential PET-MAD, 64 runs (168 atoms): 2,771 to 4,837 s each on 4 vCPUs (AMD EPYC, Intel Xeon).", "r²SCAN relaxation, 128 runs (168 atoms): 106 to 725 s each on 16 vCPUs (AMD EPYC, Intel Xeon).", "HSE06 single point, 4 runs (168 atoms): 511 to 561 s each on 16 vCPUs (AMD EPYC)."]}